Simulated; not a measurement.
{"property": "core-level binding energies and their shifts (XPS)", "surface": "4H-SiC(0001), with one H on each top Si atom", "species": "O (oxygen atom), adsorbed whole. It is bonded to 1 C and 1 Si of the surface. Within the slab 1 Si–C bond opened.", "structure_from": "r²SCAN+rVV10 in our DFT code relaxed it, after a search with a learned potential. It's the lowest structure found in which the adsorbate stays whole, but the search also met a lower product of a reaction. In that functional it lies at -3.29 eV from the clean slab and the free adsorbate.", "series": ["Core levels after adsorption of single atoms on 4H-SiC(0001), with one H on each top Si atom, changing the element", "Core levels after adsorption of OHx on 4H-SiC(0001), with one H on each top Si atom, changing the number of H", "Core levels after adsorption of O on the H-ended close-packed faces of group IV, changing the crystal"], "slab": "The slab was cut from the bulk crystal, with 4 bilayers and an H-capped back. The lowest bilayer and its H are held. Here its cell has 48 C, 48 Si, 24 H and O in all, on 0.98 nm², which makes 1.02 of the added species per nm². It ends on a hexagonally stacked bilayer, which is one of this polytype's two sorts of terrace.", "definition": "A binding energy is the energy that takes one electron out of that atom's core shell, with the other electrons relaxed and the nuclei held, as in the main line of an X-ray photoelectron spectrum (XPS). It counts from the clean face's vacuum level, with the substrate's own lines held where they are on the clean face, as spectra are aligned in practice. A measured spectrum counts from the sample's Fermi level, and so lies several eV lower, so it's the distances between the lines here, the substrate's included, that compare with one. A shift is this line less the other, so that a positive one is a higher binding energy. Its initial-state part is the change in the depth of the shell's Kohn–Sham level without a hole, and its final-state part is the rest, which is negative where the hole is better screened. Satellites, multiplets and vibrations are left out.", "method": "Plane-wave PAW DFT in VASP 6.6.1, in r²SCAN, HSE06 and PBEsol, all on that one structure, with a cutoff of 450 eV, real-space projectors, Gaussian smearing of 0.05 eV, the Γ point, and the Coulomb kernel cut off across the vacuum. The PAW files are C, Si_GW, H and O. Each energy is the difference of two self-consistent total energies, with and without the hole (ΔSCF). The hole is spherical and has no spin, and the rest of the core is frozen. The runs have no spin. The electron leaves the slab. Our own classical correction turns the thin slab, with a hole in every cell, into a thick solid with one hole. It treats the hole as a charge in a layered dielectric (after Komsa and Pasquarello, Phys. Rev. Lett. 110, 095505, 2013), whose permittivity is the slab's own answer to a field in r²SCAN. With a hole the bands' fillings are held, with few or no empty bands, so VASP's warnings of too few bands and of their order are expected. The energy is minimised until a step gains under 3 meV, or for at most 16 steps (twice, if those still gain over 30), in PBEsol from the ground state's orbitals, and then in each other functional from the last one's. That aims at the state which grows out of the ground state, though where the hole pulls an empty level down, electrons can drift into it. Charges are Bader's, from critic2, and count the hole's own. They're only a rough guide to a shift, since a hole makes its atom's basin swell, and the border between two atoms of one element moves easily. So a species' gain of Bader electrons overstates what the hole draws from the slab, most of all where its atom is bonded to the surface. A bond here is a distance within about 0.4 Å of the sum of two covalent radii.", "scale": "The calculation gives only differences, so each functional is made to match one measured line of each element, which no shift depends on: O 1s at 539.9 eV in H2O gas (as given by Ozaki et al., 2016); C 1s at 290.84 eV in CH4 gas (as given by Wang and Chong, 2025); Si 2p3/2 at 107.1 eV in SiH4 gas (our estimate from the 107.3 eV that Ozaki et al., 2016 give for Si 2p, which we take for the doublet's centre).", "known_errors": "Our lab check was on bare and ended faces of Si, Ge, diamond and SiC, small organic molecules on Si and Ge, and bare III–V faces. r²SCAN missed 31 measured shifts between two lines of one element in one sample by 0.12 eV on average, or 25% of their mean size (HSE06 by 0.12 eV and PBEsol by 0.14 eV), and by 0.6 at most, and had the right sign in 24 of the 25 of 0.2 eV or more. It missed 6 distances between lines of unlike elements by 0.17 eV on average, or 0.06% (HSE06 by 0.16 eV and PBEsol by 0.24 eV), and by 0.3 at most. In a change of those from one species or surface to another it missed by 0.23 eV, or 25% of the changes' mean size. That met our own marks. On the molecules by which we chose the PAW files, r²SCAN's shifts differed on average from those of all-electron PySCF, whose whole core relaxes, by 0.03 eV for O (2%; 8 molecules; 0.05 eV in the final-state part alone), 0.05 eV for C (1%; 10 molecules; 0.03 eV in the final-state part alone) and 0.18 eV for Si (7%; 6 molecules; 0.11 eV in the final-state part alone). In tests on a few insulators and semiconductors, a line moved by 0.03 eV on average and 0.16 at most with the holes twice as far apart, at the same coverage (21 holes, in PBEsol); by 0.03 eV on average and 0.10 at most with a thicker slab (9 holes, in PBEsol); by 0.01 eV on average and 0.08 at most with a finer k-mesh (15 holes, in PBEsol); by 0.03 eV on average and 0.13 at most with a cutoff of 600 eV and exact projectors (9 holes, in r²SCAN). Between our thin slabs of one compound, the distance of the substrate's own lines from each other varies by up to about 0.4 eV (0.7 in SrTiO₃). No shift of a surface species from a free molecule was checked against measurements, and such a one also has the error of the face's vacuum level. The lines are for this coverage, and include the field of the species in the other cells. In three PBEsol tests outside metals, a quarter of the coverage moved a line by 0.14 to 0.37 eV, or 14 to 27% of the species' change to the vacuum level. A line also depends on its structure: bonds 0.02 Å shorter moved one molecule's Hf 4f by 0.22 eV.", "substrate": {"about": "Its own lines are of a hole on one atom near the clean slab's middle, which is only 4 Å under its outermost atoms, moved by their initial-state shifts to the mean of that element's atoms there.", "binding_energy_eV": {"Si 2p3/2": {"r²SCAN": 105.63, "HSE06": 105.64, "PBEsol": 105.58}, "C 1s": {"r²SCAN": 287.96, "HSE06": 288.04, "PBEsol": 288.17}}, "electronic_permittivity_in_the_slab's_middle_in_r²SCAN": 6.7, "change_of_the_vacuum_level_from_the_clean_face's_in_r²SCAN_eV": 0.06}, "lines": [{"line": "O 1s", "atom": "O1", "which_is": "O, bonded to C and Si of the surface", "atoms_like_it_with_itself": 1, "bond_lengths_ang": {"surface C": [1.48], "surface Si": [1.61]}, "height_over_the_clean_face's_outermost_heavy_atom_ang": 0.6, "binding_energy_eV": {"r²SCAN": 536.79, "HSE06": 536.72, "PBEsol": 536.88}, "shifts": [{"from": "free H2O's O bonded to 2 H", "eV": {"r²SCAN": -3.11, "HSE06": -3.18, "PBEsol": -3.03}, "initial-state_part_in_r²SCAN_eV": 0.91, "final-state_part_in_r²SCAN_eV": -4.02}], "in_r²SCAN": {"bader_charge_without_and_with_the_hole_e": [-1.35, -0.81], "species'_gain_of_bader_electrons_with_the_hole": 0.46, "correction_for_the_hole's_images_already_included_eV": 2.95}}, {"line": "C 1s", "atom": "C2", "which_is": "surface C bonded to 3 Si, and to O of the species", "atoms_like_it_with_itself": 1, "bond_lengths_ang": {"Si": [1.86, 1.86, 1.96], "species O": [1.48]}, "height_over_the_clean_face's_outermost_heavy_atom_ang": -0.5, "binding_energy_eV": {"r²SCAN": 289.4, "HSE06": 289.48, "PBEsol": 289.57}, "shifts": [{"from": "the substrate's own line", "eV": {"r²SCAN": 1.43, "HSE06": 1.44, "PBEsol": 1.41}, "initial-state_part_in_r²SCAN_eV": 1.18, "final-state_part_in_r²SCAN_eV": 0.25}], "in_r²SCAN": {"bader_charge_without_and_with_the_hole_e": [-1.54, -1.47], "correction_for_the_hole's_images_already_included_eV": 2.9}}, {"line": "Si 2p3/2", "atom": "Si3", "which_is": "surface Si bonded to H and 2 C, and to O of the species", "atoms_like_it_with_itself": 1, "bond_lengths_ang": {"H": [1.48], "C": [1.84, 1.84], "species O": [1.61]}, "height_over_the_clean_face's_outermost_heavy_atom_ang": 0.3, "binding_energy_eV": {"r²SCAN": 105.71, "HSE06": 105.7, "PBEsol": 105.64}, "shifts": [{"from": "the substrate's own line", "eV": {"r²SCAN": 0.08, "HSE06": 0.06, "PBEsol": 0.06}, "initial-state_part_in_r²SCAN_eV": -0.38, "final-state_part_in_r²SCAN_eV": 0.46}], "in_r²SCAN": {"bader_charge_without_and_with_the_hole_e": [2.86, 2.24], "correction_for_the_hole's_images_already_included_eV": 2.96}}], "agreement_of_the_functionals": {"shifts_whose_sign_they_agree_on": 2, "shifts_whose_sign_they_disagree_on": 0, "other_shifts_within_0.1_eV_of_zero_in_one_or_more": 1, "their_mean_span": "0.07 eV, or 4% of the shifts' mean size"}, "clean_face's_top_atoms'_binding_energies_in_r²SCAN_eV": ["Si bonded to H and 3 C, 0.0 Å deep: 105.52", "C bonded to 4 Si, 0.6 Å deep: 288.00"], "structure": {"about": "In Å, with z along the outward normal. The atoms with lines are numbered, and the rest of the species and the slab's nearest atoms follow.", "cell_ang": [[10.652, 0.0, 0.0], [-5.326, 9.225, 0.0], [0.0, 0.0, 21.0]], "atoms": ["O1 0.00 0.00 0.00", "C2 -0.48 0.84 -1.12", "Si3 0.79 -1.36 -0.36", "H 1.11 -1.92 0.98", "C 2.36 -0.96 -1.23", "C -0.34 -2.53 -1.23", "Si -2.26 0.72 -0.59", "Si 0.51 2.32 -0.59", "Si -0.36 0.62 -3.07", "H -2.34 0.75 0.89", "H 0.52 2.40 0.89", "Si 0.51 -4.08 -0.63", "Si 3.28 -2.48 -0.63", "C -0.38 3.79 -1.27", "C -3.10 2.22 -1.27", "C 2.28 2.16 -1.22", "C -3.01 -0.89 -1.22", "H 0.49 -4.17 0.85", "H 3.36 -2.51 0.85", "C -2.13 0.64 -3.74", "C 0.51 2.16 -3.74", "Si 3.16 0.61 -0.60", "Si -2.11 -2.43 -0.60", "C 2.30 -3.98 -1.23", "Si 2.31 -0.92 -3.11", "Si -0.35 -2.46 -3.11", "C 0.53 -0.91 -3.72"]}, "run_times": ["the ground state of a slab in VASP, in PBEsol and then r²SCAN and then HSE06, with its answer to a field (121 atoms): 714 s on 16 vCPUs (AMD EPYC).", "a core hole of a slab in VASP, in PBEsol and then r²SCAN and then HSE06, 3 runs (121 atoms): 282 to 617 s each on 16 vCPUs (AMD EPYC, Intel Xeon)."]}